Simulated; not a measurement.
{"formula": "C12H8CdI2N2", "space_group": "C2/c", "property": "electric field gradients and quadrupole couplings", "method": {"name": "r²SCAN+rVV10", "program": "dft", "known_error": "In our tests on 74 crystals, 83 quadrupole couplings of various elements lay typically 10% from the measured ones, and within 25% four times in five, though small ones can be far off."}, "notes": ["The gradients are for atoms at rest. Vzz is the tensor's principal value of largest size. A coupling is the size of eQVzz/h, for the isotope's tabulated quadrupole moment Q (Stone, IAEA, INDC(NDS)-0833, 2021). A site's number counts its element's sites in the structure's order.", "Spin–orbit coupling is left out, which can move the gradients at and beside I. In our tests it moved some heavy elements' by next to nothing, and Bi's in Bi₂Se₃ by over half.", "Our tests had no ²H, and no ¹⁴N in a molecule. Where water or a CH₃, NH₃ or NH₄ group turns, a measured coupling is an average, and can be far smaller.", "The remaining notes are on the crystal's structure and ground state.", "The gap in r²SCAN+rVV10 is typically 20 to 30% too narrow, by our tests.", "With spin–orbit coupling a gap in r²SCAN+rVV10 is usually too narrow, so it needn't be nearer the real one than the gap without."], "caution": "Some of these results are doubtful; see the notes after them.", "structure": {"cell": {"a": 16.298, "b": 11.088, "c": 7.598, "beta": 104.1}, "sites": [["N", "8f", 0.0722, 0.2444, 0.3888], ["H", "8f", 0.0675, 0.1682, 0.8654], ["H", "8f", 0.1656, 0.3325, 0.5728], ["H", "8f", 0.1853, 0.0541, 0.0671], ["H", "8f", 0.2439, 0.144, 0.6936], ["Cd", "4e", 0, 0.4182, 0.25], ["C", "8f", 0.0373, 0.0839, 0.8138], ["C", "8f", 0.0387, 0.138, 0.3204], ["C", "8f", 0.0769, 0.0264, 0.3839], ["C", "8f", 0.1426, 0.2446, 0.5199], ["C", "8f", 0.1534, 0.0297, 0.5181], ["C", "8f", 0.186, 0.1389, 0.5874], ["I", "8f", 0.1136, 0.4116, 0.9819]], "relaxed_in": "r²SCAN+rVV10", "starting_structure": "a measured one from the Crystallography Open Database"}, "values": {"sites": {"N": {"Vzz_1e21_V_per_m2": -7.26, "asymmetry": 0.12, "isotope": "14N", "quadrupole_coupling_size_MHz": 3.59, "highest_NQR_line_MHz": 2.8}, "H1": {"Vzz_1e21_V_per_m2": 2.76, "asymmetry": 0.07, "isotope": "2H", "quadrupole_coupling_size_MHz": 0.191, "highest_NQR_line_MHz": 0.146}, "H2": {"Vzz_1e21_V_per_m2": 2.72, "asymmetry": 0.07, "isotope": "2H", "quadrupole_coupling_size_MHz": 0.188, "highest_NQR_line_MHz": 0.145}, "H3": {"Vzz_1e21_V_per_m2": 2.82, "asymmetry": 0.05, "isotope": "2H", "quadrupole_coupling_size_MHz": 0.195, "highest_NQR_line_MHz": 0.148}, "H4": {"Vzz_1e21_V_per_m2": 2.8, "asymmetry": 0.05, "isotope": "2H", "quadrupole_coupling_size_MHz": 0.194, "highest_NQR_line_MHz": 0.148}, "Cd": {"Vzz_1e21_V_per_m2": 7.75, "asymmetry": 0.53}, "C1": {"Vzz_1e21_V_per_m2": 3.03, "asymmetry": 0.4}, "C2": {"Vzz_1e21_V_per_m2": 2.15, "asymmetry": 0.93}, "C3": {"Vzz_1e21_V_per_m2": 2.89, "asymmetry": 0.15}, "C4": {"Vzz_1e21_V_per_m2": 3.37, "asymmetry": 0.69}, "C5": {"Vzz_1e21_V_per_m2": 3.77, "asymmetry": 0.17}, "C6": {"Vzz_1e21_V_per_m2": 3.11, "asymmetry": 0.12}, "I": {"Vzz_1e21_V_per_m2": -22.9, "asymmetry": 0.67, "Vzz_axis": "at 22° to the line to its nearest atom, an H", "isotope": "127I", "quadrupole_coupling_size_MHz": 380, "highest_NQR_line_MHz": 106}}}, "ground_state": {"method": "r²SCAN+rVV10", "program": "dft", "energy_above_hull_meV_per_atom": 177, "magnetic_order": "none"}, "notes_on_the_results": {"notes": ["By Löwdin's projections, I's p orbital along the axis of Vzz holds 1.95 electrons, and the two across it 1.84 each on average. These counts move charge from anions to cations, so they compare only between sites with like neighbours, and to about 0.03 electron. In our tests an imbalance of under 0.2 electron followed the gradient poorly.", "Where the asymmetry is near 1, Vzz's sign and axis say little."]}, "run_times": {"this_property": ["r²SCAN+rVV10 single point with electric field gradients (50 atoms, 60 k-points): 25 s on 16 vCPUs (AMD EPYC).", "r²SCAN+rVV10 single point (50 atoms, 60 k-points): 29 s on 16 vCPUs (AMD EPYC).", "Together these used 14 vCPU-minutes."]}}